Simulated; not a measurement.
{"formula": "SrIn3", "space_group": "Cmcm", "property": "relaxed structure and formation energy", "method": {"name": "r²SCAN", "program": "dft", "known_error": "On alloys and other crystals with few anions or none in our tests, it missed measured formation enthalpies by 0.05 eV per atom and volumes by 1.5% on average. Its competing phases and elements may have used any of our builds. Put on one zero, their energies agreed within 0.13 meV per atom in nine of ten, but about one magnetic run in fifty ended in another state."}, "notes": ["A learned potential took the relaxation's first steps, and DFT finished it. No distortion of lower symmetry was looked for, except any that an order of spins or orbitals brings, so the crystal may be unstable against one.", "The hull is built from a list of measured and predicted phases of these elements, in the same method. Most of those were relaxed by a learned potential and then loosely by DFT, which in a few left the potential's cell as it was.", "The states at the Fermi level are averaged over about 0.1 eV.", "A label such as In1 counts that element's sites, in the structure's order.", "The formation energy is relative to fcc Sr (ferromagnetic in r²SCAN, unlike the real metal; the moments lower that metal by about 8 meV per Sr atom) and tetragonal In."], "values": {"formation_energy_eV_per_atom": -0.441, "energy_above_hull_meV_per_atom": 47, "cohesive_energy_eV_per_atom": 2.69, "band_gap_eV": 0.0, "states_at_fermi_level_per_eV_per_atom": 0.34, "unenhanced_sommerfeld_coefficient_mJ_per_K2_per_mol_of_atoms": 0.8, "density_g_per_cm3": 6.2, "volume_Å3_per_atom": 28.94, "magnetic_order": "none", "dimensions_of_bonding": 3, "is_polar": false, "nearest_neighbours_Å": {"In–In": 3.06, "Sr–In": 3.41}, "neighbours": {"Sr": "13 In at 3.41 to 3.95 Å", "In1": "6 In (4 at 3.07 and 2 at 3.16 Å) and 3 Sr (1 at 3.53 and 2 at 3.55 Å)", "In2": "5 In at 3.06 to 3.16 Å and 5 Sr (2 at 3.41, 2 at 3.81 and 1 at 3.95 Å)"}, "lowest_mixture_of_other_formulas": [{"formula": "SrIn4", "space_group": "I4/mmm", "share_of_atoms": 0.625, "formation_energy_eV_per_atom": -0.407, "structure_is_from": "the Materials Project"}, {"formula": "SrIn2", "space_group": "P6_3/mmc", "share_of_atoms": 0.375, "formation_energy_eV_per_atom": -0.621, "structure_is_from": "the Materials Project"}], "energy_above_that_mixture_meV_per_atom": 47}, "structure": {"cell": {"a": 4.871, "b": 12.247, "c": 7.764}, "sites": [["Sr", "4c", 0, 0.0828, 0.25], ["In", "4c", 0, 0.7942, 0.25], ["In", "8f", 0, 0.3792, 0.0507]], "relaxed_in": "r²SCAN", "before_relaxation": {"source": "a calculated one from the Alexandria database", "space_group": "Cmcm", "cell": {"a": 5.048, "b": 12.17, "c": 7.743}, "sites": [["Sr", "4c", 0, 0.0867, 0.25], ["In", "4c", 0, 0.7991, 0.25], ["In", "8f", 0, 0.378, 0.048]]}}, "notes_on_the_results": {"notes": ["Another structure of this formula, one from Alexandria in space group Cmcm too but with its atoms arranged differently, lies 8 meV per atom below the crystal. That structure has a formation energy of −0.449 eV per atom and 28.9 Å³ per atom, and is listed with 8 atoms in its primitive cell. On its own mesh of k-points, that structure's gap is zero in r²SCAN.", "Another structure of this formula, one from the Materials Project in space group P6_3/mmc, lies 12 meV per atom above the crystal.", "No moments survive from a start with parallel spins."]}, "run_times": {"relaxation_and_ground_state": ["The learned potential PET-MAD, first guess at the structure, which DFT may not use (8 atoms): 13 s on 4 vCPUs (AMD EPYC).", "r²SCAN single point, 4 runs (8 atoms): from 11 s (160 k-points, light settings) to 28 s (48 k-points, spin-polarised) on 4 vCPUs (Intel Xeon), summing to 88 s.", "r²SCAN relaxation (8 atoms, 162 k-points, 6 steps): 8 s on 16 vCPUs (AMD EPYC).", "r²SCAN single point with band energies (8 atoms, 192 k-points, bands at 172 k-points): 9 s on 16 vCPUs (Intel Xeon).", "Together these used 11 vCPU-minutes."]}}